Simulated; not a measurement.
{"formula": "RbSr2OsO5", "space_group": "Immm", "property": "refractive index and optical absorption", "method": {"name": "r²SCAN by independent particles, moved to HSE06's gap, without excitons, local fields, phonons or spin–orbit coupling", "program": "dft", "known_error": "We have no test on magnets, and in our tests on 54 other crystals with direct gaps over 1.2 eV, it missed the refractive index measured below the gap by 3% on average."}, "notes": ["In a magnet one shift for all transitions is crude, and those within an ion's own shell, which colour many such crystals, are missing. If p, d or f levels of Os form a band edge, spin–orbit coupling mixes them, which can brighten a weak or forbidden transition, though not one that parity forbids.", "Spin–orbit coupling, which is left out, may change the gap and this spectrum.", "The onsets share the error of HSE06's gap. In our one test on a magnet of a 4d or 5d metal HSE06's gap was about 2 eV wider than the measured one, and in 44 magnetic insulators of 3d metals it missed by 0.7 eV on average.", "The remaining notes are on the crystal's structure and ground state.", "With spin–orbit coupling a gap in r²SCAN is usually too narrow, so it needn't be nearer the real one than the gap without.", "The magnetic orders were compared without spin–orbit coupling, which is strong on Os, and can change which is lowest.", "r²SCAN can choose the wrong magnetic order, or give one to a crystal that really has none."], "caution": "Some of these results are doubtful; see the notes after them.", "structure": {"cell": {"a": 3.897, "b": 6.239, "c": 11.429}, "sites": [["Rb", "2a", 0, 0, 0], ["Sr", "4j", 0.5, 0, 0.2772], ["Os", "2c", 0.5, 0.5, 0], ["O", "2d", 0.5, 0, 0.5], ["O", "8l", 0, 0.2138, 0.3711]], "relaxed_in": "r²SCAN", "starting_structure": "a calculated one from the Alexandria database"}, "values": {"refractive_index_at_long_wavelengths": 2.15, "electronic_permittivity": 4.64, "refractive_index_at_589_nm": 2.35, "refractive_index_at_589_nm_by_polarisation": {"along a": 2.74, "along b": 2.1, "along c": 2.17}, "birefringence_at_long_wavelengths": 0.337, "birefringence_at_589_nm": 0.643, "abbe_number": null, "onset_of_direct_absorption_at_1_per_μm_eV": 2.68, "onset_above_band_gap_eV": 0.08, "onset_of_direct_absorption_at_10_per_μm_eV": 2.79, "direct_absorption_at_589_nm_per_μm": 0, "efficiency_of_an_ideal_solar_cell_0.5_μm_thick_by_direct_absorption_percent": 8.0}, "ground_state": {"method": "r²SCAN", "program": "dft", "energy_above_hull_meV_per_atom": 0, "magnetic_order": "antiferromagnetic"}, "notes_on_the_results": {"notes": ["Every transition is moved up by 1.28 eV, which makes the least direct gap 2.66 eV, as in HSE06. The band gap in HSE06 is 2.61 eV, and without phonons nothing is absorbed between the two.", "The transition across r²SCAN's least direct gap is weak: its Kane energy 2|p|²/m is 0.03 eV, as a mean over polarisations (0.04 along a, 0.04 along b and 0.02 along c). The first transition at that point whose mean Kane energy is 1 eV or more lies 2.89 eV higher.", "The polarisations' onsets lie close together: their spread, from where one reaches 1 per μm to where all do, is 0.03 eV.", "Up to 10 eV, the mean ε₂, smoothed by 0.1 eV, has peaks of 7.9 at 3.0 eV, 5.8 at 5.0 eV, 3.5 at 7.9 eV and 5.5 at 9.4 eV.", "The mean index rises by 0.3457 from 656 to 486 nm, for an Abbe number of 3.9, which doesn't count, since the crystal absorbs at or near those wavelengths.", "Sunlight (AM1.5G) offers 5.0 mA/cm² above the band gap of 2.61 eV, of which a film 500 nm thick on a mirror, with no reflection at its front, absorbs 3.8 by direct transitions. With only the radiative loss of a perfect absorber with that gap, a film's efficiency would be 8.0%.", "The order of its spins splits polarisations that the given structure makes alike, so the spread of the onsets is unsure, and the birefringence may owe something to that order.", "The remaining notes are on the crystal's structure and ground state.", "Without a U, the gap in r²SCAN of a compound with moments on an open d shell can be several times too narrow."]}, "run_times": {"this_property": ["HSE06 single point with band energies (18 atoms, 3×3×3 k-mesh, bands at 7 k-points, spin-polarised): 43 s on 16 vCPUs (Intel Xeon).", "r²SCAN single point with independent-particle optics (18 atoms, 150 k-points, 75-point k-mesh for the optics, 163 bands, k·p interpolation between the k-points, spin-polarised): 84 s on 16 vCPUs (Intel Xeon).", "r²SCAN single point with independent-particle optics (18 atoms, 150 k-points, 1 k-point for the optics, 54 empty bands, spin-polarised): 81 s on 16 vCPUs (Intel Xeon).", "Together these used 55 vCPU-minutes."]}}